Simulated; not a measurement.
{"formula": "MgV4Ir5", "space_group": "P4/mmm", "property": "optical response and colour of a metal", "method": {"name": "r²SCAN", "program": "dft", "known_error": "In our tests on 21 metals, its reflectance near 633 nm missed the measured one by 4 percentage points in the median, but by 19 to 28 in copper, TiN and AuAl₂, and in an earlier test by 38 in VN."}, "notes": ["The spectrum is that of independent particles, without local fields or spin–orbit coupling. The free electrons' damping isn't calculated, but taken as 0.1 eV. The transitions between bands are smeared by 0.1 eV, and their lifetimes, which would smooth peaks and dips, are left out.", "A reflectance is a flat surface's at normal incidence, and the colour is that of its mirror reflection in daylight. They and ε are means over polarisations. The film is free-standing and has that mean ε, and the sunlight is AM1.5G. The sphere is far smaller than the wavelength, and a value for a range is a mean over photon energy.", "These are the figures of the magnetic order that is given, and can change much with that order. The plasma energy and colour can be far off if the moments are false. Its magnetic order, with its orbitals, has less symmetry than the structure, and so adds to any difference between polarisations. Domains, or warmth, would average that part out.", "The lowest plasmon is taken as the first energy at which ε₁ rises through zero with an ε₂ under 2, or under 5 if that zero is sharp. The strongest peak of energy loss can lie far higher. Over 8 eV ε₁ often grazes zero, so the plasmon can be many eV wide, and another zero could have counted. Its energy hasn't been tested against measurement.", "The remaining notes are on the crystal's structure and ground state.", "r²SCAN can give a metal moments that are too large, or that the real one lacks, and can choose the wrong order."], "caution": "The crystal's structure or ground state is in some doubt; see the notes after the results.", "values": {"unscreened_plasma_energy_of_free_electrons_eV": 5.31, "least_unscreened_plasma_energy_over_polarisations_eV": 4.29, "polarisation_of_plasmon_and_onset": "across c", "lowest_plasmon_eV": 13.26, "interband_onset_eV": null, "reflectance_percent": {"450 nm": 60, "550 nm": 60, "633 nm": 60, "650 nm": 60}, "permittivity_at_633_nm": {"ε1": 2.8, "ε2": 32}, "interband_ε2": {"0.5 eV": 52, "0.75 eV": 40, "1 eV": 33, "1.25 eV": 32, "1.5 eV": 36, "2 eV": 32, "3 eV": 26, "5 eV": 11}, "colour_CIELAB": {"L*": 82, "a*": 0, "b*": 0, "C*": 1}, "sunlight_absorbed_by_an_opaque_piece_percent": 37, "daylight_through_a_10_nm_film_percent": 13, "width_of_hyperbolic_range_eV": 0.0, "absorption_of_a_small_sphere_in_water_um2_per_um3": {"400 to 700 nm": 8.9, "700 to 1350 nm": 3.8}, "mean_interband_ε2_from_800_to_2500_nm": 37}, "structure": {"cell": {"a": 2.806, "c": 17.842}, "sites": [["Mg", "1a", 0, 0, 0], ["V", "2g", 0, 0, 0.1997], ["V", "2g", 0, 0, 0.4003], ["Ir", "1d", 0.5, 0.5, 0.5], ["Ir", "2h", 0.5, 0.5, 0.1091], ["Ir", "2h", 0.5, 0.5, 0.3024]], "relaxed_in": "r²SCAN", "starting_structure": "a calculated one from the Alexandria database"}, "ground_state": {"method": "r²SCAN", "program": "dft", "energy_above_hull_meV_per_atom": 40, "magnetic_order": "ferrimagnetic", "kind_of_order_is_decided_in_this_method": false}, "notes_on_the_results": {"notes": ["The free electrons' plasma energy is 5.31 eV (5.8 across c and 4.3 along c). The plasmon is given for light polarised across c, where the crystal conducts best. That polarisation's ε₁ first rises through zero at 1.10 eV, but with an ε₂ of 35 that is too damped to count as a plasmon. The lowest zero that is sharp, or has little loss, is the plasmon at 13.26 eV.", "For light polarised across c, the ε₂ of the transitions between bands is already over 1 at 0.3 eV, the lowest energy that is looked at, so no onset is given. A clear window, in which it stays under 1 just above the plasmon, is looked for only where the plasmon lies under 5 eV.", "At 633 nm, by axis, ε is 6.1 + 32i across c and −3.7 + 34i along c. Depending on the polarisation, it reflects 58% across c and 64% along c, a contrast of 5 points by the unrounded values.", "The absorption of a small sphere of it in water has no strong, clear peak between 0.5 and 5 eV, but rises to 46 μm² per μm³ by 5 eV. The sphere's plasmon needs ε₁ near −3.5 and a small ε₂.", "From 1.74 eV to 2.60 eV, ε₁ is negative for one polarisation and positive for another. But to count as hyperbolic it has to be larger in size than ε₂ in both, and no such range is 0.05 eV wide. Within that stretch it comes nearest at 2.36 eV, where ε is 4.8 + 31i across c and −4.5 + 27i along c.", "The remaining notes are on the crystal's structure and ground state.", "The magnetic order is undecided, since the lowest states are too close to rank with confidence."]}, "run_times": {"this_property": ["r²SCAN single point with independent-particle optics (10 atoms, 1,024 k-points, 512-point k-mesh for the optics, 166 bands, k·p interpolation between the k-points, spin-polarised): 2.9 min on 16 vCPUs (AMD EPYC)."]}}